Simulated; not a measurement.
{"formula": "Y2MnCrO6", "space_group": "P2_1/c", "property": "band gap", "method": {"name": "HSE06, without phonons or spin–orbit coupling", "program": "dft", "known_error": "In our tests on 44 magnetic insulators of 3d metals, HSE06 missed the measured gap, mostly an edge of absorption, by 0.7 eV on average, and was usually too wide."}, "notes": ["Whether the gap is direct is judged in the zone of the magnetic cell, which is twice as large as the crystal's primitive cell and folds its bands.", "Excitations within a partly filled d shell can absorb light far below this gap.", "The remaining notes are on the crystal's structure and ground state.", "r²SCAN+U can choose the wrong magnetic order, or give one to a crystal that really has none."], "values": {"band_gap_eV": 2.7, "gap_type": "indirect, but nearly direct", "least_direct_gap_eV": 2.73, "sizes_of_the_largest_moments_within_atomic_spheres_μB": {"Mn": 3.31, "Cr": 2.42}}, "structure": {"cell": {"a": 7.511, "b": 5.257, "c": 5.641, "beta": 90.42}, "sites": [["Y", "4e", 0.2503, 0.0184, 0.4263], ["Mn", "2a", 0, 0, 0], ["Cr", "2b", 0.5, 0, 0], ["O", "4e", 0.0549, 0.203, 0.6792], ["O", "4e", 0.2506, 0.6108, 0.5374], ["O", "4e", 0.4448, 0.193, 0.698]], "relaxed_in": "r²SCAN+U (U = 1.7 eV on Mn and 1 eV on Cr)", "starting_structure": "a calculated one from the Materials Project"}, "ground_state": {"method": "r²SCAN+U", "program": "dft", "energy_above_hull_meV_per_atom": 9, "band_gap_eV": 1.33, "magnetic_order": "antiferromagnetic"}, "run_times": {"this_property": ["HSE06 single point with band energies (40 atoms, 18 k-points, bands at 3 k-points, spin-polarised): 8.5 min on 32 vCPUs (AMD EPYC)."]}}